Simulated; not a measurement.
{"formula": "Rb2BiCu3F12", "space_group": "C2/m", "property": "orbital make-up of the electronic states", "method": {"name": "r²SCAN+U (U = 3 eV on Cu), with Löwdin's projections of the states", "program": "our DFT code", "known_error": "In our tests on eleven compounds of Cr to Ni, VASP's U, which acts on other orbitals than our DFT code's, gave the d states 1 to 9 points more of the valence edge, in one made the lowest empty state another band's, and moved the d states' centre up by up to 0.4 eV and the anion's p down by up to 0.6 in the five where those were compared, while another choice of orbitals often changes a share by 10 to 60% of itself."}, "notes": ["Our DFT code projects the states on free atoms' orbitals, made orthogonal by Löwdin's method, and our own script averages over energy, so counts and shares are approximate.", "A shell's centre is the mean energy of the middle 80% of its filled states, over all its element's atoms, and its marks are the means around their 10% and 90% points. Its count includes its share of the bonds, so a formally empty shell has one too.", "What a shell has below the lowest energy that is counted, as in the 2s bands of N, O and F, is left out, so its count can be short.", "Energies are from the valence-band top, and states are counted down to −12 eV, or −17 for Rb 4p and Bi 6s. A shell may have gaps between its marks, so its centre is a mean and needn't be a level. Weight in a distant band can pull a mark far out, and the centre too.", "The U lowers the filled states of the shell that it acts on and raises the empty ones, so these figures depend on its size.", "The shares of the highest filled and the lowest empty state are means over any states that are degenerate with them. Those within 0.3 eV can differ, since a flatter band nearby can outweigh that state.", "The rest of the states lies in shells that aren't named, such as most elements' outer s, or in no orbital, as between the atoms. Most metals' empty p shells aren't projected on, so their neighbours' counts and shares take in part of that weight.", "These states are calculated without spin–orbit coupling, which would split Bi 6p and Rb 4p.", "The remaining notes are on the crystal's structure and ground state.", "In our tests on five chlorides and bromides, the gap in r²SCAN with a U was up to 1.5 eV too narrow. We have tested no fluoride, whose gap may be several eV too narrow.", "r²SCAN+U can choose the wrong magnetic order, or give one to a crystal that really has none.", "Where Cu is beyond divalent, the gap and the moments can be false: r²SCAN with a U gave both to LaCuO₃, whose films are paramagnetic metals (Wang et al., arXiv:2504.07369, 2025).", "With a U, an order of the d orbitals can distort a crystal far more than it really does."], "caution": "The crystal's structure or ground state is in some doubt; see the notes after the results.", "values": {"filled_shells": {"Rb 4p": {"electrons_per_atom": 6.0, "centre_eV": -7.53, "lower_mark_eV": -7.7, "upper_mark_eV": -7.0}, "Bi 6s": {"electrons_per_atom": 1.9, "centre_eV": -7.08, "lower_mark_eV": -8.8, "upper_mark_eV": -0.2}, "Bi 6p": {"electrons_per_atom": 0.9, "centre_eV": -3.87, "lower_mark_eV": -5.2, "upper_mark_eV": -2.3}, "Cu 3d": {"electrons_per_atom": 8.9, "centre_eV": -3.28, "lower_mark_eV": -6.0, "upper_mark_eV": -0.8}, "F 2p": {"electrons_per_atom": 5.7, "centre_eV": -2.43, "lower_mark_eV": -4.6, "upper_mark_eV": -0.9}}, "shares_within_0.3_eV_of_the_valence_band_top_percent": {"F 2p": 57, "Cu 3d": 33, "Bi 6s": 7, "the rest": 2}, "shares_within_0.3_eV_of_the_conduction_band_bottom_percent": {"Cu 3d": 57, "F 2p": 40, "the rest": 3}, "shares_of_the_highest_filled_state_percent": {"Cu 3d": 53, "F 2p": 45, "the rest": 2}, "shares_of_the_lowest_empty_state_percent": {"Cu 3d": 59, "F 2p": 37, "Bi 6p": 1, "the rest": 3}}, "structure": {"cell": {"a": 13.671, "b": 6.672, "c": 6.807, "beta": 119.27}, "sites": [["Rb", "4i", 0.3305, 0, 0.553], ["Bi", "2a", 0, 0, 0], ["Cu", "2c", 0, 0, 0.5], ["Cu", "4e", 0.25, 0.25, 0], ["F", "4i", 0.1559, 0, 0.7045], ["F", "4i", 0.3241, 0, 0.131], ["F", "8j", 0.018, 0.1902, 0.3148], ["F", "8j", 0.1576, 0.209, 0.1352]], "relaxed_in": "r²SCAN+U (U = 3 eV on Cu)", "starting_structure": "a calculated one from the Alexandria database"}, "ground_state": {"method": "r²SCAN+U", "program": "our DFT code", "energy_above_hull_meV_per_atom": 30, "magnetic_order": "antiferromagnetic"}, "notes_on_the_results": {"notes": ["The highest energy at which Rb 4p holds most of the states is −7.36 eV, and the next band begins 0.25 eV above that.", "The remaining notes are on the crystal's structure and ground state.", "The crystal's relaxation began in space group R-3m with 18 atoms in the primitive cell, and didn't keep that symmetry.", "The electrons with a U may settle in several states, and this is the lowest that a search found in this cell."]}, "run_times": {"this_property": ["Our DFT code, r²SCAN+U single point with density of states (36 atoms, 5×5×5 k-mesh, 10×10×10 k-mesh for the density of states, spin-polarised): 8.2 min on 16 vCPUs (Intel Xeon)."]}}